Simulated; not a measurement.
{"fragment": "Mo(PF3)6", "formula": "MoP6F18", "covered_by": "Si*, 18 in the cell, or 8.9 a nm²", "face": "Mo₃Si(110)", "about": "Part of a network of reactions for the thermal atomic layer deposition of Mo3Si on itself. The slab was cut from the crystal at rev-vdW-DF2's lattice (a = 4.891 Å), and is 6.7 Å thick, with its lowest 44% of atoms held and Si outermost. In rev-vdW-DF2 it had the lowest surface energy of 15 endings of 5 low-index faces that aren't polar, each in its smallest cell, at chemical potentials midway between those of the film's equilibria with its two neighbouring solids. In rev-vdW-DF2's tests of this slab with Cl, CO and an adatom, a finer k-mesh than the energies' moved an energy of adsorption by up to 0.008 eV (0.5%), a wider cell (where the site was the same) by 0.005 eV (0.3%), and more held layers by 0.05 eV (3.1%), where the percentages are of those energies' mean size.", "method": "Plane-wave PAW DFT in our DFT code. rev-vdW-DF2 made the structures and vibrations, from starts that learned potentials proposed, and r²SCAN+rVV10, optB88-vdW and RPBE are single points on those structures. optB88-vdW is close kin to rev-vdW-DF2, so their agreement shows little. RPBE has no dispersion, so it binds large fragments too weakly, to the slab and to each other. A star marks what is adsorbed. Energies are electronic, with no zero-point energy unless they say so. PET-MAD ran with D3 dispersion. The slab is Mo72Si36, with its lowest 48 atoms held, in a cell of 2.03 nm² by 30 Å, with a dipole correction. Its k-mesh is 2×2 shifted for structures and 2×2 shifted for energies, which are extrapolated from a Gaussian smearing of 0.2 eV. Each energy had a search for lower electronic states. rev-vdW-DF2's also tested for a magnet, and the other methods have spin only where it found one. In a bond or a structure the slab's atoms are marked (s) and the layer's (l), and z is from the slab's highest atom under the layer alone. Atoms count as bonded within 1.22 times the sum of their covalent radii plus 0.1 Å, and hollows of different stacking aren't told apart. Wavenumbers are with the slab held still, so by the reduced mass the stretch of a bond to one of its atoms is too low, by up to about half where that atom is much the lighter. The layer is held still too, so the stretch of a heavy atom's bond to one of its light atoms can be several times too low. The layer serves as the surface. Its atoms stay near their places in the lowest arrangement found in which all touch the slab, and none of the slab's moves by over about 1.8 Å. Each energy is taken against that layer alone. Whatever the equation names is added to the whole layer. Whether such a layer would form, or last at a process's temperature, isn't tested here.", "the_layer_alone_in_rev-vdW-DF2": {"copies_by_their_bonds": {"Si to 3 Mo and 2 Si": 8, "Si to 2 Mo and 2 Si": 6, "Si to 3 Mo and 1 Si": 3, "Si to 3 Mo and 3 Si": 1}, "contacts_of_bonding_length_between_copies": {"Si–Si": 15}}, "known_errors": ["Against 9 binding energies of H, O and small molecules on Ru, Rh and Ir, derived from measurements, the mean absolute error was 0.33 eV (29% of the mean size) in rev-vdW-DF2, 0.49 (43%) in r²SCAN+rVV10, 0.33 (29%) in optB88-vdW and 0.29 (25%) in RPBE. In rev-vdW-DF2, all of them were too strong. RPBE's error is mostly that of NH₃ and two alkanes, which it binds too weakly or not at all. In rev-vdW-DF2, 7 differences between them of over 0.2 eV (0.61 on average) were 25% off, and 100% had the right sign. So rev-vdW-DF2 missed our pass mark (0.2 eV and 25%, with differences under 50% off and 85% right in sign). Trends between faces are barely tested. No measured case had a halogen, a precursor or a large ligand, or was on Mo or a compound.", "In all 26 whole reactions that were checked against tabulated enthalpies (of metal halides, carbonyls and RuO₄), all four methods put the way from the gaseous precursor to the film too far uphill, by a mean 1.6 to 1.9 eV a molecule (47% to 57% of the mean size). Their spread doesn't show this error, and how it's shared among the steps is unknown.", "That check is of clean faces. Among spectators only two values were checked, water's binding among O on Ru and CO's barrier to burning among O on Rh (with 0.44 of a layer, against the measured 0.5), and the mean absolute error was 0.18 eV (20% of the mean size) in rev-vdW-DF2, 0.33 (37%) in r²SCAN+rVV10, 0.18 (21%) in optB88-vdW and 0.27 (30%) in RPBE. These are too few for a pass.", "A lower arrangement may exist. A fragment that is no step's reactant has seldom had such a start.", "Of 161 random states and tops on covered faces, a search twice as long from another seed found one lower by over 0.1 eV for 29 (18%), by 1.12 eV at most, and only a higher one for 25. It found one for 1 of the 2 that had none.", "In 14 random cases with no spin in the narrower cells, VASP's r²SCAN+rVV10 gave the saddles' heights over their two ends within 0.008 eV of this program's on average (1.0% of their mean size), and 0.04 eV at worst."], "search": "The learned potential PET-MAD relaxed 112 starts, and then 96 changes to the lowest. The starts brought the free molecule down onto the layer, so a lower form may lie behind a barrier. Another learned potential relaxed the lowest again, with more starts. DFT relaxed 4 of the proposed structures.", "reaction": "Mo(PF3)6(g) → Mo(PF3)6*", "its_energy_eV": {"covered": {"rev-vdW-DF2": -0.57, "r²SCAN+rVV10": -0.69, "optB88-vdW": -0.81, "RPBE": 0.36, "range": "1.17 eV, 193% of their mean size (0.24 eV without RPBE)", "signs": "differ, but only by RPBE's"}, "clean": {"rev-vdW-DF2": -0.48, "r²SCAN+rVV10": -0.65, "optB88-vdW": -0.7, "RPBE": 0.36}}, "rise_from_the_clean_face_eV": {"rev-vdW-DF2": -0.09, "r²SCAN+rVV10": -0.04, "optB88-vdW": -0.11, "RPBE": 0.0, "range": "0.11 eV, of values near zero (0.07 eV without RPBE)", "signs": "too near zero to tell"}, "in_rev-vdW-DF2": {"bonded": "no bond to the slab", "bonded_on_the_clean_face": "no bond to the slab", "bonds_to_the_slab_Å": "none, and the nearest contact is 3.28 Å", "own_bonds_Å": {"Mo1–P3": 2.38, "F2–P3": 1.58, "P3–F4": 1.58, "P3–F5": 1.58, "Mo1–P7": 2.37, "F6–P7": 1.58, "P7–F8": 1.58, "P7–F9": 1.58, "Mo1–P11": 2.36, "F10–P11": 1.58, "P11–F12": 1.58, "P11–F13": 1.58, "Mo1–P15": 2.37, "F14–P15": 1.58, "P15–F16": 1.58, "P15–F17": 1.58, "Mo1–P19": 2.37, "F18–P19": 1.57, "P19–F20": 1.58, "P19–F21": 1.58, "Mo1–P23": 2.36, "F22–P23": 1.58, "P23–F24": 1.58, "P23–F25": 1.57}, "bader_charge_e": -0.11, "bader_charges_e": {"Mo1": 0.62, "F2": -0.79, "P3": 2.25, "F4": -0.8, "F5": -0.8, "F6": -0.8, "P7": 2.25, "F8": -0.8, "F9": -0.79, "F10": -0.79, "P11": 2.26, "F12": -0.79, "F13": -0.79, "F14": -0.8, "P15": 2.26, "F16": -0.81, "F17": -0.79, "F18": -0.79, "P19": 2.27, "F20": -0.79, "F21": -0.79, "F22": -0.79, "P23": 2.26, "F24": -0.79, "F25": -0.79}, "work_function_eV": {"the_layer_alone": 4.88, "with_it": 4.85}, "wavenumbers_cm-1": "5 7 13 18 19 22 23 29 31 34 36 40 54 58 60 71 79 84 85 88 90 169 170 170 193 194 196 198 198 200 203 204 206 210 215 215 315 316 317 342 343 345 356 358 359 360 360 364 404 405 406 465 467 476 480 480 507 787 789 792 802 803 810 812 814 820 823 824 837 844 844 850 854 861 911", "structure_Å": "Mo1 0.00 0.00 5.98; F2 -3.26 -1.01 6.14; P3 -2.08 -0.74 5.12; F4 -2.90 0.15 4.10; F5 -2.18 -2.11 4.33; F6 1.02 1.92 3.29; P7 0.09 1.90 4.57; F8 -1.22 2.48 3.91; F9 0.61 3.25 5.22; F10 0.34 -1.46 9.05; P11 0.00 -1.78 7.54; F12 -1.31 -2.62 7.80; F13 1.00 -2.99 7.34; F14 0.62 -2.81 4.12; P15 1.19 -1.38 4.47; F16 1.50 -0.90 3.00; F17 2.66 -1.83 4.85; F18 2.20 1.88 7.87; P19 2.09 0.69 6.84; F20 3.19 1.19 5.82; F21 2.99 -0.35 7.62; F22 -2.02 0.61 8.69; P23 -1.25 1.31 7.50; F24 -2.46 2.16 6.94; F25 -0.57 2.46 8.34"}, "run_times": ["a search for a fragment's layers with the learned potential PET-MAD (156 atoms): 3,325 s on 16 vCPUs (AMD EPYC).", "anneals by molecular dynamics, and relaxations with a learned potential, and not DFT (126 atoms): 129 s on one shared H100.", "relaxations with a learned potential, and not DFT, 2 runs (126 to 151 atoms): 2 to 42 s each on one shared H100.", "rev-vdW-DF2 relaxation of a slab in our DFT code, 8 runs (126 to 151 atoms): 147 to 1,123 s each on 16 vCPUs (AMD EPYC).", "rev-vdW-DF2 single point on a slab in our DFT code, with a search for lower electronic states, 4 runs (126 to 151 atoms): 57 to 389 s each on 16 vCPUs (AMD EPYC).", "a search for a fragment's poses with the learned potential PET-MAD (151 atoms): 1,440 s on 16 vCPUs (AMD EPYC).", "r²SCAN+rVV10 single point on a slab in our DFT code, with a search for lower electronic states, 2 runs (126 to 151 atoms): 287 to 447 s each on 16 vCPUs (AMD EPYC).", "optB88-vdW single point on a slab in our DFT code, with a search for lower electronic states, 2 runs (126 to 151 atoms): 70 to 151 s each on 16 vCPUs (AMD EPYC).", "RPBE single point on a slab in our DFT code, with a search for lower electronic states, 2 runs (126 to 151 atoms): 78 to 103 s each on 16 vCPUs (AMD EPYC).", "rev-vdW-DF2 force constants of an adsorbate by finite differences in our DFT code, 5 runs (151 atoms): 1,700 to 1,976 s each on 16 vCPUs (AMD EPYC)."]}